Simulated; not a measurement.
{"fragment": "PtCl2(CO)2", "formula": "PtC2O2Cl2", "covered_by": "I*, 9 in the cell, or 5.7 a nm²", "face": "PtSi(011)", "about": "Part of a network of reactions for the thermal atomic layer deposition of PtSi on itself. The slab was cut from the crystal at rev-vdW-DF2's lattice (a = 5.657, b = 3.626, c = 5.967 Å), and is 8.2 Å thick, with its lowest 50% of atoms held and Si outermost. In rev-vdW-DF2 it had the lowest surface energy of 37 endings of 9 low-index faces that aren't polar, each in its smallest cell, at chemical potentials midway between those of the film's equilibria with its two neighbouring solids. In rev-vdW-DF2's tests of this slab with Cl, CO and an adatom, a finer k-mesh than the energies' moved an energy of adsorption by up to 0.02 eV (1.4%), and more held layers by 0.11 eV (9.7%), where the percentages are of those energies' mean size.", "method": "Plane-wave PAW DFT in our DFT code. rev-vdW-DF2 made the structures and vibrations, from starts that learned potentials proposed, and r²SCAN+rVV10, optB88-vdW and RPBE are single points on those structures. optB88-vdW is close kin to rev-vdW-DF2, so their agreement shows little. RPBE has no dispersion, so it binds large fragments too weakly, to the slab and to each other. A star marks what is adsorbed. Energies are electronic, with no zero-point energy unless they say so. PET-MAD ran with D3 dispersion. The slab is Pt48Si48, with its lowest 48 atoms held, in a cell of 1.58 nm² by 27.5 Å, with a dipole correction. Its k-mesh is 2×2 shifted for structures and 2×2 shifted for energies, which are extrapolated from a Gaussian smearing of 0.2 eV. Each energy had a search for lower electronic states. rev-vdW-DF2's also tested for a magnet, and the other methods have spin only where it found one. In a bond or a structure the slab's atoms are marked (s) and the layer's (l), and z is from the slab's highest atom under the layer alone. Atoms count as bonded within 1.22 times the sum of their covalent radii plus 0.1 Å, and hollows of different stacking aren't told apart. Wavenumbers are with the slab held still, so by the reduced mass the stretch of a bond to one of its atoms is too low, by up to about half where that atom is much the lighter. The layer is held still too, so the stretch of a heavy atom's bond to one of its light atoms can be several times too low. The layer's copies are spectators, and whatever the equation names is added to them. Every structure has that same count, which stay whole on the slab but are arranged anew, and its energy is taken against the layer alone, as its own search arranged it, which needn't be the lowest way. What is added can squeeze the spectators into the rest of a small cell, which can cost more than on a wide face at this coverage. Only a metal atom that is added, bare or in a complex, may bond to spectators, and not if one of its ligands is their like. Any other bond to one counts as another species, and so as another step. Whether such a layer would form, or last at a process's temperature, isn't tested here.", "the_layer_alone_in_rev-vdW-DF2": {"copies_by_their_bonds": {"I to 1 Si": 8, "I to 2 Pt and 1 Si": 1}, "it_rebuilds_the_face": "It moves atoms of the slab by up to about 0.9 Å."}, "known_errors": ["Against 9 binding energies of H, O and small molecules on Ru, Rh and Ir, derived from measurements, the mean absolute error was 0.33 eV (29% of the mean size) in rev-vdW-DF2, 0.49 (43%) in r²SCAN+rVV10, 0.33 (29%) in optB88-vdW and 0.29 (25%) in RPBE. In rev-vdW-DF2, all of them were too strong. RPBE's error is mostly that of NH₃ and two alkanes, which it binds too weakly or not at all. In rev-vdW-DF2, 7 differences between them of over 0.2 eV (0.61 on average) were 25% off, and 100% had the right sign. So rev-vdW-DF2 missed our pass mark (0.2 eV and 25%, with differences under 50% off and 85% right in sign). Trends between faces are barely tested. No measured case had a halogen, a precursor or a large ligand, or was on Mo or a compound.", "In all 26 whole reactions that were checked against tabulated enthalpies (of metal halides, carbonyls and RuO₄), all four methods put the way from the gaseous precursor to the film too far uphill, by a mean 1.6 to 1.9 eV a molecule (47% to 57% of the mean size). Their spread doesn't show this error, and how it's shared among the steps is unknown.", "That check is of clean faces. Among spectators only two values were checked, water's binding among O on Ru and CO's barrier to burning among O on Rh (with 0.44 of a layer, against the measured 0.5), and the mean absolute error was 0.18 eV (20% of the mean size) in rev-vdW-DF2, 0.33 (37%) in r²SCAN+rVV10, 0.18 (21%) in optB88-vdW and 0.27 (30%) in RPBE. These are too few for a pass.", "A lower arrangement may exist. A fragment that is no step's reactant has seldom had such a start.", "Of 161 random states and tops on covered faces, a search twice as long from another seed found one lower by over 0.1 eV for 29 (18%), by 1.12 eV at most, and only a higher one for 25. It found one for 1 of the 2 that had none.", "In 14 random cases with no spin in the narrower cells, VASP's r²SCAN+rVV10 gave the saddles' heights over their two ends within 0.008 eV of this program's on average (1.0% of their mean size), and 0.04 eV at worst."], "search": "The learned potential PET-MAD relaxed 112 starts, and then 240 changes to the lowest. The starts brought the free molecule down onto the layer or into a hole in it, or took its poses from the clean face, so a lower form may lie behind a barrier. One more had DFT's state on the clean face, held while the spectators settled. Some were set aside, as it broke up (18 starts); one of the slab's atoms left its site (1 start). Another learned potential relaxed the lowest again. DFT relaxed 6 of the proposed structures.", "reaction": "PtCl2(CO)2(g) → PtCl2(CO)2*", "its_energy_eV": {"covered": {"rev-vdW-DF2": -0.53, "r²SCAN+rVV10": -0.65, "optB88-vdW": -0.7, "RPBE": 0.2, "range": "0.90 eV, 173% of their mean size (0.17 eV without RPBE)", "signs": "differ, but only by RPBE's"}, "clean": {"rev-vdW-DF2": -1.77, "r²SCAN+rVV10": -2.07, "optB88-vdW": -1.81, "RPBE": -0.18}}, "rise_from_the_clean_face_eV": {"rev-vdW-DF2": 1.23, "r²SCAN+rVV10": 1.41, "optB88-vdW": 1.11, "RPBE": 0.39, "range": "1.02 eV, 99% of their mean size (0.30 eV without RPBE)", "signs": "agree"}, "entrance": "PET-MAD pressed the molecule through the layer onto the slab and lifted it off in several ways, and DFT relaxed only the highest point of the lowest one or two, with the height of its centre held and springs that keep its bonds from stretching far, which can raise it. A point whose layer then moved by over 0.8 Å is passed over, so the easiest way in may be lower. It lay 5.2 Å from the slab, and at 1.00 eV against the free molecule in rev-vdW-DF2. It was still 2.5 Å above the layer there, so that energy probably comes from bending the molecule or rearranging the layer, which weren't told apart. It may be a real cost of getting ready to bind, or may be the search's.", "in_rev-vdW-DF2": {"bonded": "it lies clear of the slab", "bonded_on_the_clean_face": "Pt to 1 Pt and 1 Si; C to 1 Si; Cl to 1 Pt (×2)", "bonds_to_the_slab_Å": "none, and the nearest contact is 5.15 Å", "own_bonds_Å": {"Pt1–C2": 1.89, "C2–O3": 1.14, "Pt1–C4": 1.89, "C4–O5": 1.14, "Pt1–Cl6": 2.3, "Pt1–Cl7": 2.31}, "bader_charge_e": -0.05, "bader_charges_e": {"Pt1": 0.7, "C2": 1.11, "O3": -1.06, "C4": 1.11, "O5": -1.06, "Cl6": -0.42, "Cl7": -0.42}, "work_function_eV": {"the_layer_alone": 4.97, "with_it": 5.0}, "wavenumbers_cm-1": "13 16 28 33 45 46 85 97 99 104 153 334 358 435 448 455 472 483 530 2079 2123", "to_the_nearest_spectators_Å": ["Pt1–I(l) 3.78", "C2–I(l) 3.83", "Cl7–I(l) 3.90"], "structure_Å": "Pt1 0.00 0.00 4.84; C2 0.33 -1.86 4.86; O3 0.50 -2.99 4.91; C4 1.80 0.57 4.89; O5 2.88 0.94 4.96; Cl6 -0.55 2.24 4.88; Cl7 -2.24 -0.56 4.84; I(l) -0.23 0.18 1.07; I(l) 2.97 -1.80 2.08; I(l) -2.12 -3.11 1.89"}, "notes": ["PtCl2(CO)2* is bound differently on the clean face (Pt to 1 Pt and 1 Si; C to 1 Si; Cl to 1 Pt (×2)), so the two faces' values are of unlike states."], "doubts": ["Some of these results are doubtful; see the notes after them."], "notes_on_the_results": {"doubts": ["PtCl2(CO)2*, with the layer, moves an atom of the slab by about 0.84 Å, so it doesn't simply lie on the face as that was cut.", "On PET-MAD 19 of 112 starts of PtCl2(CO)2* broke up, so it may split where it reaches the slab, as most of those starts put it in a ready hole in the layer. Its state is only the lowest that stayed whole.", "PtCl2(CO)2* on the clean face has a pose 0.34 eV lower in rev-vdW-DF2 that counts as broken, though its Pt–Cl distance is only 2.81 Å, so its energy depends on where a bond is taken to end.", "In rev-vdW-DF2 4 of 5 starts of PtCl2(CO)2* on the clean face didn't stay as they were. The lowest of those became Pt(CO)2* + 2 Cl*, 2.18 eV below the given state, which may be short-lived.", "On PET-MAD 97 of 112 starts of PtCl2(CO)2* on the clean face broke up, so it may split as it lands. Its state is only the lowest that stayed whole."]}, "run_times": ["a search for a fragment's layers with the learned potential PET-MAD (116 atoms): 3,617 s on 16 vCPUs (AMD EPYC).", "anneals by molecular dynamics, and relaxations with a learned potential, and not DFT (105 atoms): 71 s on one shared H100.", "relaxations with a learned potential, and not DFT, 2 runs (105 to 112 atoms): 2 s each on one shared H100.", "rev-vdW-DF2 relaxation of a slab in our DFT code, 10 runs (105 to 112 atoms): 130 to 675 s each on 16 vCPUs (AMD EPYC, Intel Xeon).", "rev-vdW-DF2 single point on a slab in our DFT code, with a search for lower electronic states, 5 runs (105 to 112 atoms): 48 to 755 s each on 16 vCPUs (AMD EPYC, Intel Xeon).", "a search for a fragment's poses with the learned potential PET-MAD (103 atoms): 3,797 s on 16 vCPUs (Intel Xeon).", "a search for a fragment's poses among spectators with the learned potential PET-MAD (112 atoms): 1,937 s on 16 vCPUs (AMD EPYC).", "a search for spectators' places around a held fragment with the learned potential PET-MAD (112 atoms): 435 s on 16 vCPUs (Intel Xeon).", "r²SCAN+rVV10 single point on a slab in our DFT code, with a search for lower electronic states, 3 runs (105 to 112 atoms): 158 to 311 s each on 16 vCPUs (AMD EPYC, Intel Xeon).", "optB88-vdW single point on a slab in our DFT code, with a search for lower electronic states, 3 runs (105 to 112 atoms): 52 to 208 s each on 16 vCPUs (AMD EPYC, Intel Xeon).", "RPBE single point on a slab in our DFT code, with a search for lower electronic states, 3 runs (105 to 112 atoms): 36 to 57 s each on 16 vCPUs (AMD EPYC).", "rev-vdW-DF2 force constants of an adsorbate by finite differences in our DFT code, 2 runs (112 atoms): 435 to 626 s each on 16 vCPUs (AMD EPYC).", "rev-vdW-DF2 relaxation with a molecule's height held in our DFT code, with the learned potential PET-MAD choosing the steps, 2 runs (112 atoms): 351 to 365 s each on 16 vCPUs (AMD EPYC)."]}